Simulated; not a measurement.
{"formula": "GaAs", "crystal": "GaAs", "space_group": "F-43m", "property": "how much a point defect lowers the lattice thermal conductivity", "of": {"defect": "Fe between the atoms", "charge": 2, "unpaired_electrons": 4, "masses_amu": {"Fe": 55.8}, "1e20_per_cm3_as_percent_of_the_atoms": 0.23}, "method": {"programs": "VASP 6.6.1, with our own scripts for the relaxations and force constants", "steps": ["The defect's spin and starting structure were taken from a separate search of ours in VASP, among several structures. By that search's energies in r²SCAN, set against HSE06's band edges, this is its stable charge for Fermi levels from 0 to 0.13 eV above the valence-band top, in a gap of 1.36 eV.", "The aim was to relax it in r²SCAN in supercells of 64 and 216 sites, and in HSE06 and PBEsol in 64, in a uniform background charge, and to take its force constants from moving the nearby atoms by ±0.02 Å, for its scattering of phonons. The runs have a cutoff of 420 eV and one k-point, away from Γ, but for r²SCAN's relaxation in the small supercell, which has 4 symmetric ones."], "sites_in_the_supercells": {"small": 64, "large": 216}}, "no_result": "Its force constants in r²SCAN, in the small supercell, leave one distortion unstable, but relaxing along that gained under 1 meV. So either its well is too flat for these force constants to resolve, or the single k-point has softened it, and no harmonic scattering rates can be given.", "structure": {"host": {"cell_in_Å": {"r²SCAN": {"a": 5.672}, "HSE06": {"a": 5.667}, "PBEsol": {"a": 5.683}}, "sites_in_r²SCAN": [["Ga", "4a", 0.0, 0.0, 0.0], ["As", "4c", 0.25, 0.25, 0.25]], "starting_structure": "a measured one from the Crystallography Open Database"}}, "notes": ["VASP prints its BRMIX warning once in a charged cell's first, rough run, since that starts from neutral atoms' density. That one is harmless."], "run_times": ["r²SCAN relaxation in VASP, 3 runs (65 atoms): 383 to 1,620 s each on 32 vCPUs (AMD EPYC, Intel Xeon).", "r²SCAN relaxation in VASP, 2 runs (65 atoms): 252 to 365 s each on 16 vCPUs (AMD EPYC).", "r²SCAN force constants in VASP, 2 runs (65 atoms): 2,973 to 4,976 s each on 16 vCPUs (AMD EPYC, Intel Xeon).", "the change in the force constants, and the supercell's stability: 2 s on 4 vCPUs (AMD EPYC)."]}